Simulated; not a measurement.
{"formula": "ScTiSe3", "space_group": "C2/m", "property": "Bader charges", "method": {"name": "r²SCAN, with Bader's analysis of the density", "program": "our DFT code", "known_error": "In our tests on over 100 crystals, our DFT code's and VASP's mean charges of an element differed by 0.01 e in the median, and by about 0.3 e at most, in perchlorates, where our DFT code's match a calculation with all the electrons."}, "notes": ["A Bader charge is not an oxidation state: in a salt it's usually smaller, and in an alloy it also counts how the atoms share the space.", "Our own script averages the atoms' charges, and gives any maximum of the density on a bond between two like atoms of a non-metal or metalloid to those atoms.", "Electrons between the atoms, as in an electride, count as an atom's unless the density has a maximum there.", "The remaining notes are on the crystal's structure and ground state.", "r²SCAN can give a metal moments that are too large, or that the real one lacks, and can choose the wrong order."], "caution": "The crystal's structure or ground state is in some doubt; see the notes after the results.", "structure": {"cell": {"a": 6.495, "b": 11.466, "c": 6.466, "beta": 109.24}, "sites": [["Sc", "4g", 0, 0.1663, 0], ["Ti", "4h", 0, 0.3472, 0.5], ["Se", "4i", 0.2601, 0, 0.25], ["Se", "8j", 0.2426, 0.1755, 0.7367]], "relaxed_in": "r²SCAN", "starting_structure": "a calculated one from the Alexandria database"}, "values": {"mean_charges_e": {"Sc": 1.77, "Ti": 1.63, "Se": -1.14}, "mean_basin_volumes_Å3": {"Sc": 10.6, "Ti": 10.5, "Se": 30.8}}, "ground_state": {"method": "r²SCAN", "program": "our DFT code", "energy_above_hull_meV_per_atom": 76, "magnetic_order": "antiferromagnetic"}, "notes_on_the_results": {"notes": ["The remaining notes are on the crystal's structure and ground state.", "The ground state's bands, in r²SCAN, touch or overlap only slightly, and that functional can close a real gap."]}, "run_times": {"this_property": ["Our DFT code, r²SCAN single point with Bader charges (20 atoms, 256 k-points, spin-polarised): 2.4 min on 16 vCPUs (Intel Xeon)."]}}